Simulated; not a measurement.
{"formula": "LaAuZn", "space_group": "P6_3/mmc", "property": "electric field gradients and quadrupole couplings", "method": {"name": "r²SCAN", "program": "dft", "known_error": "These runs use's own PAW data, which differ from the ground state's."}, "notes": ["The gradients are for atoms at rest. Vzz is the tensor's principal value of largest size. A coupling is the size of eQVzz/h, for the isotope's tabulated quadrupole moment Q (Stone, IAEA, INDC(NDS)-0833, 2021).", "Spin–orbit coupling is left out, which can move the gradients at and beside Au. In our tests it moved some heavy elements' by next to nothing, and Bi's in Bi₂Se₃ by over half."], "caution": "Some of these results are doubtful; see the notes after them.", "values": {"sites": {"La": {"Vzz_1e21_V_per_m2": 2.88, "asymmetry": 0.0, "isotope": "139La", "quadrupole_coupling_size_MHz": 14.3, "highest_NQR_line_MHz": 3.07}, "Au": {"Vzz_1e21_V_per_m2": 40.3, "asymmetry": 0.0, "Vzz_axis": "along c", "isotope": "197Au", "quadrupole_coupling_size_MHz": 533, "highest_NQR_line_MHz": 266}, "Zn": {"Vzz_1e21_V_per_m2": 10.6, "asymmetry": 0.0, "isotope": "67Zn", "quadrupole_coupling_size_MHz": 31.2, "highest_NQR_line_MHz": 9.37}}}, "structure": {"cell": {"a": 4.625, "c": 7.532}, "sites": [["La", "2a", 0, 0, 0], ["Au", "2c", "1/3", "2/3", 0.25], ["Zn", "2d", "1/3", "2/3", 0.75]], "relaxed_in": "r²SCAN", "starting_structure": "a calculated one from the Alexandria database"}, "ground_state": {"method": "r²SCAN", "program": "dft", "energy_above_hull_meV_per_atom": 0, "magnetic_order": "none"}, "notes_on_the_results": {"notes": ["By Löwdin's projections in the DFT code, Au's d orbitals hold 9.63 electrons, and dxy + dx²−y² − (dxz + dyz)/2 − dz² is −0.02, with z along the axis of Vzz. These counts move charge from anions to cations, so they compare only between sites with like neighbours, and to about 0.03 electron. A positive imbalance makes Vzz more positive, but uneven p orbitals, which aren't counted, often outweigh it.", "The gradient at Au is less sure than the known error says. Those of linear gold(I) were 11 to 38% too small, and those of square-planar gold(III) up to 1.9 mm/s off, most of all where the measured one is near zero.", "At La and Zn, a coarser mesh of k-points may change the gradient by up to a quarter, or by 0.04 × 10²¹ V/m² where it is small."]}, "run_times": {"this_property": ["r²SCAN single point with electric field gradients (6 atoms, 3,300 k-points): 67 s on 4 vCPUs (Intel Xeon).", "r²SCAN single point with electric field gradients on a coarser k-mesh as a check (6 atoms, 1,764 k-points): 24 s on 4 vCPUs (Intel Xeon).", "r²SCAN single point (6 atoms, 847 k-points): 21 s on 4 vCPUs (Intel Xeon).", "Together these used 7.5 vCPU-minutes."]}}